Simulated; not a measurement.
{"subject": "Segregation of Cl to the coincidence interface of Rh(111) with N-terminated wurtzite AlN(000-1)", "series": ["Guests at the coincidence interface of Rh(111) with N-terminated wurtzite AlN(000-1), in which the guest changes", "Cl at the interfaces of Rh (fcc), in which the other material or the faces that meet changes"], "method": "Plane-wave PAW r²SCAN, at a cutoff of 510 eV, with no spin–orbit coupling, zero-point energy or entropy. The periodic cell has 156 sites and one guest for every 0.75 nm² of the interface, 9.3 Å from its images. Its size is fixed, and its second interface, whose atoms are held, is 15.3 Å away across the Rh. The learned potential PET-MAD proposed forms at the interface from 50 starts. r²SCAN relaxed 5 of those forms, mostly the likeliest to be lowest. The perfect crystal, in a cell of 108 sites, was searched likewise. The starts had the guest both on sites and in holes, and an atom that it replaces goes to the perfect crystal. A guest beside a vacancy wasn't tried, and a large one may lie lower there. Nor was it tried on the sites of the AlN or inside that, where it may lie lower. Relaxations ran to 0.015 eV/Å, looser than the program's default, on 6 k-points with a Gaussian smearing of 0.25 eV. Each energy is a single point on 30 k-points, at a smearing of 0.15 eV, with a search for lower electronic states, extrapolated to no smearing. In those the program solves a few k-points and interpolates to the rest, which isn't its default, and the search's trials take a coarser mesh. The other cells' meshes are about as dense. The other methods are such single points on r²SCAN's lowest structures, scaled to their own volume of Rh: PBEsol (480 eV, lengths × 0.9943) and RPBE (480 eV, lengths × 1.0142). Neighbours are an element's atoms up to 1.25 times as far as its nearest. A segregation energy is a form's energy less that of the guest's lowest form in the perfect crystal, so a negative one means that the interface binds it. Whether the guest would dissolve or precipitate isn't tested.", "known_errors": "In our tests on 6 cases at interfaces, twice the area moved the lowest segregation energy by 0.04 eV on average (8% of the mean size, and at most 0.11 eV), and the change in the work of separation by 0.07 eV on average (8% of the mean size, and at most 0.18 eV). Harder searches on other potentials found a form over 0.05 eV lower, in the bulk or at the interface, in none of 20 random cases, and on the faces in 4 of 20. None of those tests had a compound wire or SiO2. ", "lab_check": "Too few measurements could be compared to pass or fail our segregation energies at interfaces. Against the only one, a loosely measured enthalpy at Al's interface with Al₂O₃, r²SCAN bound the guest too weakly, by 57% of the measured size.", "clean_interface": {"method": "r²SCAN", "surface_cells_of_wire_and_partner": [4, 3], "angle_between_their_shortest_lattice_vectors_deg": 30.0, "wire_strain_percent": 0, "partner_principal_strains_percent": [-0.1, -0.1], "wire_thickness_A": 15.3, "partner_thickness_A": 10.3, "wire_atoms_in_a_full_layer": 12, "wire_atoms_added_at_the_interface": 0, "wires_outer_layers": [{"atoms": 12, "spacing_from_the_partners_first_layer_A": 2.05}], "pairs_across_the_interface": {"Rh-Al": {"shortest_A": 2.76, "within_3.16_A": {"pairs_per_nm2": 12.0, "mean_A": 2.76}}, "Rh-N": {"shortest_A": 2.16, "within_2.56_A": {"pairs_per_nm2": 12.0, "mean_A": 2.16}}}, "work_of_separation_J_m2": 3.17, "work_of_parting_one_layer_within_the_wire_J_m2": 4.23, "found_by": "learned potentials' searches over translations and the number of the wire's atoms, with the lowest forms relaxed in r²SCAN. The orientation and termination were chosen, and the interface was kept sharp."}, "in_the_perfect_crystal": [{"form": "in place of Rh", "r²SCAN": {"site_without_the_guest": {"neighbours": "12 Rh at a mean 2.69 Å", "Voronoi_volume_A3": 13.7}, "guest_off_that_site_A": 0.48, "guest_to_neighbours_A": {"Rh": [2.37, 2.37, 2.41, 2.73, 2.73, 2.77, 2.78, 2.82, 2.83]}, "guest_Voronoi_volume_A3": 14.3, "largest_move_of_the_host_A": 0.08, "guest_Bader_charge_e": -0.4}}], "at_the_interface": [{"form": "in place of Rh, 1.1 Å from the plane (the roomiest site)", "such_places_per_nm2": 4.0, "r²SCAN": {"site_without_the_guest": {"neighbours": "9 Rh at a mean 2.66 Å, 3 N at a mean 2.79 Å and 3 Al at a mean 3.21 Å", "Voronoi_volume_A3": 13.8}, "guest_to_neighbours_A": {"Rh": [2.48, 2.48, 2.49, 2.53, 2.54, 2.55, 2.9, 2.91, 2.92], "N": [3.02, 3.03, 3.03]}, "guest_Voronoi_volume_A3": 14.1, "largest_move_of_the_host_A": 0.08, "guest_Bader_charge_e": -0.39, "segregation_energy_eV": -1.66}}, {"form": "in place of Rh, 1.3 Å from the plane (the tightest site)", "such_places_per_nm2": 11.99, "r²SCAN": {"site_without_the_guest": {"neighbours": "1 N at a mean 2.16 Å, 9 Rh at a mean 2.69 Å and 3 Al at a mean 3.21 Å", "Voronoi_volume_A3": 13.4}, "guest_off_that_site_A": 0.7, "guest_to_neighbours_A": {"Rh": [2.38, 2.45, 2.5, 2.53, 2.57, 2.76, 2.77], "Al": [2.77], "N": [2.84, 3.0, 3.0]}, "guest_Voronoi_volume_A3": 13.8, "largest_move_of_the_host_A": 0.49, "guest_Bader_charge_e": -0.44, "segregation_energy_eV": -1.1}}, {"form": "in place of Rh, 2.7 Å from the plane", "such_places_per_nm2": 11.99, "r²SCAN": {"site_without_the_guest": {"neighbours": "12 Rh at a mean 2.68 Å", "Voronoi_volume_A3": 13.6}, "guest_off_that_site_A": 0.62, "guest_to_neighbours_A": {"Rh": [2.29, 2.36, 2.4, 2.45, 2.54, 2.79, 2.84]}, "guest_Voronoi_volume_A3": 13.9, "largest_move_of_the_host_A": 0.17, "guest_Bader_charge_e": -0.38, "segregation_energy_eV": -0.18}}, {"form": "in place of Rh, 3.2 Å from the plane", "such_places_per_nm2": 4.0, "r²SCAN": {"site_without_the_guest": {"neighbours": "12 Rh at a mean 2.69 Å", "Voronoi_volume_A3": 13.7}, "guest_off_that_site_A": 0.53, "guest_to_neighbours_A": {"Rh": [2.34, 2.36, 2.43, 2.52, 2.65, 2.74, 2.83]}, "guest_Voronoi_volume_A3": 14.1, "largest_move_of_the_host_A": 0.09, "guest_Bader_charge_e": -0.39, "segregation_energy_eV": -0.16}}], "lowest_form": {"segregation_energy_eV": {"r²SCAN": -1.66, "PBEsol": -1.62, "RPBE": -1.55}, "agreement": "The methods agree on the sign. In r²SCAN, PBEsol and RPBE the interface binds the guest. They span 0.11 eV, or 7% of the largest."}, "cohesion": {"method": "The cell is parted between its two materials by 13 Å of vacuum, with a dipole correction, and relaxed. The change in the work of separation is the guest's energy on the faces less that in its lowest form at the interface (Rice and Wang's measure), so a positive one strengthens it and a negative one embrittles it. This is ideal brittle parting, with no plasticity, and it matters only as far as the guest gathers there. r²SCAN relaxed 6 forms on the faces, all but one from the potential. The two materials stay joined at the cell's second interface.", "lab_check": "This sort missed its lab check, of the sign of a guest's effect on adhesion. With the guest in the lowest form that counted on either face, r²SCAN (in some cases r²SCAN+rVV10) had the right sign in 12 of 13 cases where it lowers a measured adhesion, and in 6 of 11 where it raises one (3 of 11 before we found values on oxides' faces unsound, and stopped counting them). With the guest kept on the wire's face those were 9 of 13 and 9 of 11. Most of the measurements are loose, and a bare face can be far more reactive than a real one.", "doubts": ["Some of these results are doubtful; see the notes after them."], "with_the_guest_on_the_face_of_the_wire": {"form": "added, 1.9 Å beyond the outermost plane of the face of Rh", "r²SCAN": {"guest_to_neighbours_A": {"Rh": [2.43, 2.43, 2.43]}, "largest_move_of_the_host_A": 0.07, "guest_Bader_charge_e": -0.42, "change_in_work_function_eV": -0.01, "segregation_energy_eV": -4.99}, "change_in_work_of_separation_eV_per_guest": {"r²SCAN": -3.33, "PBEsol": -3.29, "RPBE": -3.18}, "at_this_coverage": {"r²SCAN": {"J_m2": -0.71, "percent_of_the_clean_work": -22.4}}, "agreement": "The methods agree on the sign. In r²SCAN, PBEsol and RPBE it lowers the work of separation of the interface. They span 0.15 eV, or 5% of the largest."}, "with_the_guest_on_the_face_of_the_other_material": {"form": "added, 1.8 Å beyond the outermost plane of the face of AlN", "r²SCAN": {"guest_to_neighbours_A": {"N": [1.79]}, "largest_move_of_the_host_A": 0.17, "guest_Bader_charge_e": -0.06, "change_in_work_function_eV": 0.12, "segregation_energy_eV": -4.03}, "change_in_work_of_separation_eV_per_guest": {"r²SCAN": -2.37, "PBEsol": -2.57, "RPBE": -2.55}, "at_this_coverage": {"r²SCAN": {"J_m2": -0.51, "percent_of_the_clean_work": -16.0}}, "agreement": "The methods agree on the sign. In r²SCAN, PBEsol and RPBE it lowers the work of this parting, which isn't the easiest. They span 0.20 eV, or 8% of the largest."}, "notes_on_the_results": {"doubts": ["In r²SCAN, PBEsol and RPBE, on the faces, the cell without the guest is magnetic, and the guest can change its moments."]}}, "structure": {"about": "The lowest form at the interface, relaxed in r²SCAN, in Å, from the guest outwards. The interface is normal to z.", "cell": [[8.062, 4.655, 0.0], [-8.062, 4.655, 0.0], [0.0, 0.0, 25.619]], "atoms": "Cl 0.00 0.00 0.00; Rh 0.03 -1.59 -1.90; Rh -1.39 0.79 -1.89; Rh 1.38 0.83 -1.89; Rh -1.26 -2.16 0.38; Rh 2.51 -0.01 0.38; Rh -1.24 2.19 0.38; Rh 1.45 -2.49 0.38; Rh -2.88 0.00 0.38; Rh 1.44 2.51 0.38; N -0.91 -1.57 2.41; N 1.83 0.01 2.41; N -0.90 1.59 2.41; Al -1.77 0.01 2.93; Al 0.89 -1.53 2.94; Al 0.90 1.54 2.93; Rh -2.68 -1.54 -1.80; Rh 2.69 -1.54 -1.80; Rh 0.01 3.11 -1.80; N 1.79 -3.07 2.41; N -3.56 0.01 2.41; N 1.78 3.09 2.41; Rh -1.34 -0.77 -4.05; Rh 1.35 -0.77 -4.05; Rh 0.01 1.56 -4.05; Rh -1.35 -3.85 -1.84; Rh -2.65 3.11 -1.84; Rh 4.03 0.76 -1.84; Rh -4.05 0.82 -1.85; Al -1.79 -3.10 2.94; Al 3.59 0.01 2.94; Al -1.79 3.12 2.94; Rh 4.10 2.22 0.37; Rh 4.10 -2.21 0.37; Rh 0.01 -3.10 -4.03; Rh -2.69 1.56 -4.02; Rh 2.70 1.56 -4.03; N -1.78 0.01 4.84; N 0.90 -1.54 4.85; N 0.90 1.56 4.84; N 4.47 -1.56 2.39; N 4.47 1.58 2.39; Rh -5.37 0.01 0.24; Rh 5.38 0.01 0.27; Al -4.48 -1.54 2.94; Al -4.48 1.56 2.94; Al -0.89 -1.54 5.42; Al -0.89 1.57 5.42; Al 1.80 0.01 5.42; Rh -2.67 -3.09 -4.03; Rh -4.02 -0.77 -4.04; Rh 2.69 -3.09 -4.04; Rh 4.03 -0.76 -4.04; Rh -5.33 -1.54 -1.85; N -1.79 -3.10 4.85; N 3.60 0.01 4.85; N -1.79 3.12 4.85; Rh 0.01 0.01 -6.23; Al -3.57 0.01 5.42; Al 1.80 -3.09 5.42; Al 1.80 3.11 5.42; N -4.48 -1.54 4.84; N -4.48 1.56 4.84; Rh -1.34 -2.32 -6.23; Rh -2.68 0.01 -6.23; Rh 1.35 -2.32 -6.23; Rh -1.34 2.34 -6.23; Rh 2.70 0.01 -6.23; Rh 1.35 2.34 -6.23; Rh -6.74 0.75 -1.85; Al 4.48 -1.54 5.43; Al 4.48 1.56 5.43; N -0.89 -1.54 7.33; N -0.89 1.56 7.33; N 1.80 0.01 7.33; N 7.19 0.01 2.39; Al -7.16 0.01 2.94; Rh -4.03 -2.32 -6.22; Rh 0.01 -4.65 -6.22; Rh 4.04 -2.32 -6.22; Rh -6.72 -0.77 -4.04; Rh 6.72 -0.77 -4.03; Rh 7.93 0.01 0.37; Al -1.79 0.01 7.91; Al 0.90 -1.54 7.91; Al 0.90 1.56 7.91; N -3.58 0.01 7.33; N 1.80 -3.09 7.33; N 1.80 3.11 7.33; Rh -5.37 0.01 -6.23; Rh 5.38 0.01 -6.23; Rh 0.01 -1.54 -8.42; Rh -1.34 0.78 -8.42; Rh 1.35 0.79 -8.42; N -7.15 0.01 4.84; Al -1.78 -3.09 7.91; Al -1.78 3.11 7.91; Al 3.59 0.01 7.91; N 4.49 -1.54 7.33; N 4.49 1.56 7.33; Rh -2.68 -1.54 -8.43; Rh 2.69 -1.54 -8.43; Rh 0.01 3.11 -8.43; Al 7.17 0.01 5.43; Al -4.47 -1.54 7.91; Al -4.47 1.56 7.91; Rh -1.34 -3.87 -8.42; Rh 1.35 -3.87 -8.42; Rh -4.03 0.79 -8.42; Rh 4.04 0.78 -8.42; N -1.79 0.01 9.81; N 0.91 -1.55 9.81; N 0.91 1.57 9.81; Rh -5.36 -1.54 -8.42; Rh 5.39 -1.54 -8.42; N 7.17 0.01 7.33; N -1.78 -3.09 9.81; N -1.78 3.11 9.81; N 3.58 0.01 9.81; Al -0.88 -1.52 10.44; Al -0.88 1.54 10.44; Al 1.78 0.01 10.44; Al -7.16 0.01 7.91; Rh -1.32 -0.78 -10.61; Rh 1.36 -0.75 -10.61; Rh -0.01 1.56 -10.61; N -4.47 -1.55 9.81; N -4.47 1.57 9.81; Rh 0.01 -3.09 -10.60; Rh -2.68 1.56 -10.60; Rh 2.69 1.56 -10.60; Al -3.60 0.01 10.44; Al 1.81 -3.11 10.44; Al 1.81 3.13 10.44; Rh -4.02 -0.75 -10.61; Rh 2.67 -3.10 -10.61; Rh 4.05 -0.78 -10.61; Al 4.50 -1.52 10.44; Al 4.50 1.54 10.44; Rh 5.36 1.56 -10.61; N -7.17 0.01 9.81; Rh -6.70 -0.78 -10.61; Rh 6.73 -0.75 -10.61; Al 7.15 0.01 10.44; Rh 0.01 0.01 12.79; Rh -2.68 0.01 -12.78; Rh -1.34 -2.32 -12.78; Rh 1.35 -2.31 -12.78; Rh -1.34 2.34 -12.78; Rh 1.35 2.33 -12.78; Rh 2.70 0.01 -12.78; Rh 0.01 -4.64 -12.78; Rh -4.03 -2.31 -12.78; Rh 4.04 -2.32 -12.78; Rh -5.37 0.01 12.79; Rh 5.38 0.01 12.79"}, "run_times": ["relaxations with the learned potential PET-MAD, which propose the guest's sites, 3 runs (108 to 156 atoms): 111 to 230 s each on 16 vCPUs (AMD EPYC).", "r²SCAN relaxation, 13 runs (108 to 157 atoms): 135 to 1,892 s each on 8 vCPUs (AMD EPYC, Intel Xeon).", "r²SCAN single point, with a search for lower electronic states, in the DFT code, 2 runs (108 to 156 atoms): 35 to 165 s each on one H200.", "r²SCAN single point, with a search for lower electronic states, in the DFT code, 6 runs (108 to 156 atoms): 460 to 2,540 s each on 16 vCPUs (AMD EPYC, Intel Xeon).", "PBEsol stresses of the perfect crystal, for its lattice, in the DFT code (1 atoms): 6 s on 16 vCPUs (AMD EPYC).", "PBEsol single point, with a search for lower electronic states, in the DFT code, 2 runs (108 to 156 atoms): 375 to 484 s each on 16 vCPUs (AMD EPYC).", "PBEsol single point, with a search for lower electronic states, in the DFT code, 4 runs (108 to 157 atoms): 25 to 125 s each on one H100.", "RPBE stresses of the perfect crystal, for its lattice, in the DFT code (1 atoms): 5 s on 16 vCPUs (AMD EPYC).", "RPBE single point, with a search for lower electronic states, in the DFT code, 2 runs (108 to 156 atoms): 384 to 667 s each on 16 vCPUs (AMD EPYC, Intel Xeon).", "RPBE single point, with a search for lower electronic states, in the DFT code, 3 runs (108 to 156 atoms): 24 to 33 s each on one H200.", "PBEsol single point, with a search for lower electronic states, in the DFT code, 2 runs (156 atoms): 25 to 29 s each on one H200.", "r²SCAN relaxation (156 atoms): 34 s on one H200.", "r²SCAN relaxation, in which at least one calculation stopped for want of memory, 4 runs: 1,186 to 2,900 s each on 16 vCPUs (AMD EPYC, Intel Xeon).", "r²SCAN relaxation, 3 runs (157 atoms): 796 to 1,267 s each on 32 vCPUs (AMD EPYC, AMD EPYC 9755, Intel Xeon).", "r²SCAN relaxation, 4 runs (156 to 157 atoms): 1,453 to 5,516 s each on 16 vCPUs (AMD EPYC, Intel Xeon).", "r²SCAN relaxation (156 atoms): 57 s on one H100.", "r²SCAN single point, with a search for lower electronic states, in the DFT code, 4 runs (156 to 157 atoms): 80 to 112 s each on one H100.", "RPBE single point, with a search for lower electronic states, in the DFT code, 3 runs (156 to 157 atoms): 39 to 125 s each on one H100."]}